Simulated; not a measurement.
{"formula": "Ba4InSbO8", "space_group": "Cmmm", "property": "lattice thermal conductivity", "of": {"temperature_K": 300}, "method": {"name": "the phonons' Boltzmann equation with three-phonon, four-phonon and isotope scattering, and wave-like tunnelling between branches, on forces from r²SCAN", "program": "The DFT code, phono3py 4.13 and FourPhonon 1.3, with our own scripts for the force constants", "known_error": "In our test of r²SCAN near 300 K on 44 crystals that are bonded in three dimensions, it lay typically 13% above single crystals' measured values and 50% above polycrystals', and one in ten was off by a factor of 2."}, "notes": ["The crystal is taken as perfectly ordered, and any mixing of its elements on one kind of site, as in a solid solution, would usually lower the conductivity, and greatly if their masses differ widely.", "The conductivity is a mean over directions, for the perfect lattice as it is at 0 K, whether or not that survives to this temperature.", "The force constants were fitted to the forces in 100 randomly displaced supercells, with Born charges found by perturbation theory with r²SCAN.", "The strongest bonds set the cubic forces' share, which says little of a loosely held atom.", "The carriers' medians are weighted by the heat that each mode carries, and that of the free path needn't be the product of the other two. These medians follow whichever modes still carry the heat, so more scattering can raise them.", "Branches are counted from the lowest at each wavevector.", "The phonons' mesh has 486 wavevectors, and a listed mode's share of the heat is that of all its equivalent wavevectors together. The modes nearest Γ also stand for the longer waves that the mesh misses, so their shares, and those of the lowest frequencies, depend on the mesh.", "Tunnelling between branches is in the conductivity, and is left out of the shares of the heat and of the medians.", "An element's sites are numbered in the order in which the structure lists them.", "Wavevectors q are in the reciprocal axes of the conventional cell. After ≡ comes the shortest equivalent one.", "The values leave out spin–orbit coupling.", "The remaining notes are on the crystal's structure and ground state.", "The gap in r²SCAN is typically 20 to 30% too narrow, by our tests."], "structure": {"cell": {"a": 5.903, "b": 13.291, "c": 5.919}, "sites": [["Ba", "4i", 0, 0.3538, 0], ["Ba", "4j", 0, 0.1457, 0.5], ["In", "2a", 0, 0, 0], ["Sb", "2c", 0.5, 0, 0.5], ["O", "4i", 0, 0.1598, 0], ["O", "4j", 0, 0.348, 0.5], ["O", "8o", 0.2608, 0, 0.2641]], "relaxed_in": "r²SCAN", "starting_structure": "a calculated one from the Materials Project"}, "values": {"conductivity_W_per_m_K": 3.5, "conductivity_by_axis_W_per_m_K": {"a": 3.7, "b": 3.1, "c": 3.6}, "isotopically_pure_conductivity_W_per_m_K": 3.5, "conductivity_in_100_nm_grains_W_per_m_K": 2.5, "conductivity_by_axis_within_one_100_nm_grain_W_per_m_K": {"a": 2.7, "b": 2.1, "c": 2.6}, "frequency_below_which_heat_is_carried_in_100_nm_grains_cm-1": {"50%": 63, "90%": 262}, "percent_of_heat_by_the_lowest_three_branches_in_100_nm_grains": 56, "lattice_thermal_diffusivity_mm2_per_s": 1.6, "isochoric_heat_capacity_MJ_per_m3_K": 2.12, "heat_carriers": {"median_free_path_nm": 32, "median_speed_km_per_s": 2.6, "median_lifetime_ps": 10, "percent_of_heat_capacity_that_carries_half_the_heat": 0.72}, "frequency_below_which_heat_is_carried_cm-1": {"50%": 52, "90%": 199}, "percent_of_heat_by_frequency_cm-1": {"0 to 50": 48, "50 to 100": 28, "100 to 150": 10, "150 to 200": 5, "200 to 250": 3, "250 to 300": 1, "300 to 350": 1, "350 to 400": 2, "over 400": 4}, "percent_of_heat_by_branch": {"1": 21, "2": 23, "3": 24, "4": 2, "5": 1, "6": 1, "7 to 42": 27}, "modes_that_carry_the_most_heat": [{"branch": 3, "at": "q = (1/9, 0, 0)", "equivalent_wavevectors": 2, "frequency_cm-1": 32, "speed_km_per_s": 4.9, "lifetime_ps": 44, "percent_of_heat": 4.0}, {"branch": 3, "at": "q = (0, 0, 1/9)", "equivalent_wavevectors": 2, "frequency_cm-1": 32, "speed_km_per_s": 5.0, "lifetime_ps": 41, "percent_of_heat": 3.7}, {"branch": 3, "at": "q = (1/9, 0, 1/9)", "equivalent_wavevectors": 4, "frequency_cm-1": 45, "speed_km_per_s": 4.8, "lifetime_ps": 21, "percent_of_heat": 3.2}, {"branch": 3, "at": "q = (0, 1/3, 0)", "equivalent_wavevectors": 2, "frequency_cm-1": 45, "speed_km_per_s": 5.2, "lifetime_ps": 20, "percent_of_heat": 3.0}, {"branch": 3, "at": "q = (1/9, 1/3, 0)", "equivalent_wavevectors": 4, "frequency_cm-1": 53, "speed_km_per_s": 4.8, "lifetime_ps": 16, "percent_of_heat": 2.9}, {"branch": 3, "at": "q = (1/9, 1/3, 1/9)", "equivalent_wavevectors": 8, "frequency_cm-1": 61, "speed_km_per_s": 4.6, "lifetime_ps": 9.1, "percent_of_heat": 2.6}, {"branch": 3, "at": "q = (0, 1/3, 1/9)", "equivalent_wavevectors": 4, "frequency_cm-1": 52, "speed_km_per_s": 4.7, "lifetime_ps": 14, "percent_of_heat": 2.6}, {"branch": 1, "at": "q = (1/9, 1/3, 1/9)", "equivalent_wavevectors": 8, "frequency_cm-1": 33, "speed_km_per_s": 2.5, "lifetime_ps": 23, "percent_of_heat": 2.0}], "heat_capacity_weighted_anharmonic_linewidth_percent_of_frequency": 2.6, "cubic_forces_at_classical_thermal_displacements_percent_of_harmonic": 16, "four_phonon_percent_of_heat_carrying_phonons_scattering": 14, "tunnelling_percent_of_conductivity": 8}, "ground_state": {"method": "r²SCAN", "program": "dft", "energy_above_hull_meV_per_atom": 0, "magnetic_order": "none"}, "notes_on_the_results": {"notes": ["The conductivity would be 18% higher without four-phonon scattering, and 1% lower in the relaxation-time approximation.", "Our own correction for the longest sound waves, which phono3py's mesh samples poorly, gives 15% of the conductivity.", "The grains' walls are taken to scatter every phonon. The conductivity in grains includes 0.28 W/(m K) of tunnelling, which was calculated again with the walls' scattering added to the modes' widths. The values by axis within one grain include tunnelling.", "Tunnelling isn't calculated again for the mean values without four-phonon scattering and with one isotope of each element, but is held at 0.28 W/(m K).", "By the fitted force constants, the lowest optical mode at Γ is 65 cm⁻¹, moving the atoms mostly along c, with 68% of its kinetic energy on Ba (67% on Ba2) and 32% on O (16% on O1); and the lowest mode of the waves that double the cell, at the zone-boundary point q = (1, 0, 0) ≡ (0, 1, 0), is 48 cm⁻¹, moving the atoms mostly along c, with 55% of its kinetic energy on Ba (30% on Ba2 and 25% on Ba1), 15% on In, 15% on Sb and 14% on O. A mode can be low because its atoms are heavy, so these shares needn't show which atom is held most loosely.", "A separate calculation of its harmonic spectrum, by frozen waves, found no imaginary mode at its own wavevectors."]}, "run_times": {"this_property": ["Drawing of randomly displaced supercells: 2 s on 4 vCPUs (Intel Xeon).", "r²SCAN single point, 58 runs: from 7 s (70 atoms, 4 k-points) to 16 s (70 atoms, 6 k-points) on 16 vCPUs (AMD EPYC), summing to 11 min.", "r²SCAN single point, 46 runs: from 10 s (42 atoms, 6 k-points) to 25 s (42 atoms, 2×2×2 k-mesh) on 4 vCPUs (AMD EPYC), summing to 12 min.", "r²SCAN DFPT permittivity and Born charges with their ground state (14 atoms, 36 k-points, further k-points of its own for the field's response): 24 s on 4 vCPUs (AMD EPYC 9R45).", "phono3py and FourPhonon, phonon Boltzmann transport with three-phonon scattering and randomly sampled four-phonon processes, after a fit of force constants to given forces (14 atoms, 486 three-phonon q-points): 4.8 min on 16 vCPUs (AMD EPYC).", "Together these used 5.0 vCPU-hours."]}}